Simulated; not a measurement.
{"material": "P6/mmm YB₂(10-11) on P6₃/mmc Pr(0001)", "family": "joints between two conductors", "design": {"substrate": "Pr", "film": "YB2", "fit": 1}, "method": "One abrupt interface between two stoichiometric slabs in vacuum, at 0 K, with the film strained to the substrate. Indices are on the axes of each space group's standard setting. Each crystal was relaxed beforehand in r²SCAN+rVV10 in VASP. The learned potential PET-MAD ranked its faces and endings, and with D3 chose the arrangement, and but for magnetic metals and some other magnets set the film's thinning and inner displacements and each slab's far face, which DFT holds as they are. r²SCAN+rVV10 in our DFT code (PAW, 480 eV, dipole correction) relaxed up to 6 Å on each side of the interface, and the same atoms of each slab alone, for up to three pairs of endings. The values are those of the pair with the highest work of separation less the cost of its two cuts, which is the potential's less what the bare slabs gain in DFT.", "check_against_measurements": {"summary": "The works were compared with published values for 30 pairs. The 6 pairs of solid elements, whose values rest on estimated surface energies, were 0.27 J/m² off (root mean square), but the 24 of a metal on a carbide, nitride or boride, mostly measured as liquid drops and then raised by 28% (the median by which the solid metals' calculated surface energies exceed their liquids' measured surface tensions), were 1.3 J/m² too high on average, and their differences hardly beat predicting none (1.15 against 1.26 J/m²). The work functions of 41 faces, nearly all of elements, were 0.31 eV off, and 0.11 eV too low on average. Works between other compounds, and the distance, are unchecked. About a fifth of the library was added after this comparison: most of its magnets, ordered alloys and semimetals, every crystal of over 24 atoms, and those with Pr, Nd or a noble gas.", "properties": {"work of separation": {"bar": "missed, with an error in a change of 1.18 J/m², against a bar of 0.45 and 1.44 for predicting no change", "least_change_taken_as_resolved": "1.45 J/m²"}, "contact potential": {"bar": "missed, with an error in a change of 0.41 eV, against a bar of 0.30 and 0.82 for predicting no change", "least_change_taken_as_resolved": "0.45 eV"}}}, "warnings": ["The 4f electrons of Pr are held in the core, as for a trivalent atom, by pslibrary's PAW files with an added f projector that was set by agreement with VASP.", "Nothing tests how far the two crystals would react in time, or whether this interface could be grown. Other faces, endings or oxygen contents can give very different values."], "caution": "Some of these results are doubtful; see the notes after them.", "substrate": {"formula": "Pr", "space_group": "P6_3/mmc", "lattice_lengths_A": [3.727, 3.727, 11.948], "face": "(0001)", "cells_in_the_ending": 1, "outer_planes_before_relaxing": "Pr, Pr at 3.0 Å", "bare_work_function_eV": 3.36}, "film": {"formula": "YB2", "space_group": "P6/mmm", "lattice_lengths_A": [3.296, 3.296, 3.86], "face": "(10-11)", "cells_in_the_ending": 1, "outer_planes_before_relaxing": "B, Y at 0.4 Å, B at 0.8 Å, B at 2.3 Å", "on_the_relaxed_bare_face": "each element's outermost atom lies at a depth of 0.0 Å for Y and 0.1 Å for B", "note": "The lattice lengths are the unstrained crystal's, and the bare levels the strained film's.", "bare_work_function_eV": 3.26}, "fit": "4 cells of YB₂(10-11) on 5 of Pr(0001), with [1-210] along [1-100], in 60.2 Å² and 92 atoms; the film is strained by −2.1% and −2.9% in the plane and +0.9% along its normal", "values": {"work_of_separation_J_per_m2": 2.15, "shortest_distance_across_A": 2.69, "contact_potential_eV": -0.1}, "standard_errors": {}, "definitions": {"work_of_separation_J_per_m2": "The energy to part the interface into two relaxed slabs, with the film still strained.", "shortest_distance_across_A": "The shortest distance between an atom of the substrate and one of the film.", "contact_potential_eV": "The film's work function less the substrate's, on the bare faces that join."}, "search": ["the learned potential PET-MAD, with D3's dispersion, relaxed 32 placings, and has a work of separation of 2.40 J/m² for this one", "Pr ends, before relaxing and in one cell of its face, in Pr, Pr at 3.0 Å", "YB₂ ends, before relaxing and in one cell of its face, in B, Y at 0.4 Å, B at 0.8 Å, B at 2.3 Å", "the potential has no spin, and was given La in place of Pr"], "other_endings": [], "bonding": "shortest distance across 2.69 Å (B–Pr, the film's atom first); contacts within 1.17 times their covalent radii and 0.7 Å of both atoms' shortest: B–Pr 19.9 per nm² at 2.69–3.03 Å, Y–Pr 8.3 per nm² at 3.06–3.44 Å", "structure": {"cell_A": [[0.0, 6.456, 0.0], [-9.318, -3.228, 0.0], [0.0, 0.0, 38.4]], "symbols": "Pr Pr Pr Pr Pr Pr Pr Pr Pr Pr Pr Pr Pr Pr Pr Pr Pr Pr Pr Pr B Y B B Y B B Y B B Y B B Y B B Y B B Y B B Y B B Y B B Y B B Y B B Y B B Y B B Y B B Y B B Y B B Y B B Y B B Y B B Y B B Y B B Y B B Y B B Y B", "substrate_atoms": 20, "positions_from_the_learned_potential_A": [[-7.45, 2.15, 7.59], [-7.44, -0.01, 10.37], [-5.72, 1.34, 13.15], [-7.97, 0.21, 15.46], [-3.72, 2.15, 7.59], [-3.72, -0.01, 10.37], [-2.23, 1.39, 13.85], [-4.81, -0.42, 16.61], [-5.59, -1.08, 7.59], [-5.58, 3.22, 10.37], [-4.08, 4.66, 13.39], [-5.55, 2.88, 16.53], [-9.31, -1.08, 7.59], [-9.31, 3.22, 10.37], [-7.66, -2.22, 13.53], [-0.65, 0.7, 16.56], [-1.86, 5.37, 7.59], [-1.85, 3.22, 10.37], [-0.42, 4.54, 13.12], [-1.49, 4.27, 16.54], [-4.63, 1.08, 30.73], [-6.68, 2.7, 30.81], [-4.09, 2.7, 30.22], [-7.56, 1.08, 28.71], [-4.99, 1.08, 28.27], [-7.04, 2.7, 27.99], [-5.93, 2.7, 26.38], [-3.32, 2.7, 26.01], [-5.38, 1.08, 25.63], [-4.28, 1.08, 24.08], [-6.33, 2.7, 23.7], [-3.73, 2.69, 23.33], [-7.29, 1.09, 21.74], [-4.69, 1.09, 21.42], [-6.77, 2.7, 21.01], [-5.63, 2.71, 19.49], [-7.67, 1.09, 18.94], [-5.12, 1.11, 18.86], [-4.63, 4.31, 30.73], [-6.68, -0.53, 30.81], [-4.09, -0.53, 30.22], [-7.56, -2.15, 28.71], [-4.99, 4.31, 28.27], [-7.04, -0.53, 27.99], [-5.93, -0.53, 26.38], [-3.32, -0.53, 26.01], [-5.38, 4.31, 25.63], [-4.28, 4.31, 24.08], [-6.33, -0.53, 23.7], [-3.73, -0.53, 23.33], [-7.29, -2.14, 21.75], [-4.68, 4.31, 21.42], [-6.76, -0.52, 21.0], [-5.59, -0.51, 19.5], [-7.62, -2.11, 19.0], [-5.09, 4.33, 18.88], [-9.29, -0.53, 30.73], [-2.02, 4.31, 30.81], [-8.75, 1.08, 30.22], [-2.9, 2.7, 28.71], [-0.33, 2.7, 28.27], [-2.38, 4.31, 27.99], [-1.27, 4.31, 26.38], [-7.98, 1.08, 26.01], [-0.72, 2.7, 25.63], [-8.94, -0.53, 24.08], [-1.68, 4.31, 23.7], [-8.39, 1.08, 23.32], [-2.63, 2.69, 21.76], [-0.01, 2.69, 21.39], [-2.1, 4.29, 21.04], [-0.96, 4.28, 19.48], [-3.01, 2.67, 19.02], [-0.46, 2.67, 18.82], [-9.29, 2.7, 30.73], [-2.02, 1.09, 30.81], [-8.75, -2.14, 30.22], [-2.9, -0.53, 28.71], [-0.33, 5.92, 28.27], [-2.38, 1.08, 27.99], [-1.27, 1.08, 26.38], [-7.98, -2.15, 26.01], [-0.72, 5.92, 25.63], [-8.94, 2.7, 24.08], [-1.68, 1.08, 23.7], [-8.39, -2.14, 23.32], [-2.63, -0.54, 21.78], [-0.02, 5.92, 21.4], [-2.09, 1.09, 21.03], [-0.93, 1.07, 19.48], [-2.97, -0.52, 19.15], [-0.45, 5.88, 18.88]], "relaxed_positions_A": [[-7.45, 2.15, 7.59], [-7.44, -0.01, 10.37], [-5.5, 1.15, 13.16], [-7.29, 0.28, 15.71], [-3.72, 2.15, 7.59], [-3.72, -0.01, 10.37], [-2.02, 1.3, 13.74], [-4.18, -0.6, 16.79], [-5.59, -1.08, 7.59], [-5.58, 3.22, 10.37], [-3.76, 4.43, 13.33], [-4.97, 2.63, 16.7], [-9.31, -1.08, 7.59], [-9.31, 3.22, 10.37], [-7.43, -2.25, 13.47], [-0.03, 0.67, 16.77], [-1.86, 5.37, 7.59], [-1.85, 3.22, 10.37], [-0.07, 4.46, 13.3], [-0.98, 4.02, 16.76], [-4.04, 0.89, 30.87], [-6.08, 2.51, 30.96], [-3.49, 2.5, 30.37], [-6.96, 0.89, 28.86], [-4.39, 0.89, 28.41], [-6.44, 2.5, 28.13], [-5.33, 2.5, 26.53], [-2.72, 2.5, 26.16], [-4.78, 0.89, 25.78], [-3.68, 0.89, 24.23], [-5.74, 2.5, 23.84], [-3.13, 2.5, 23.47], [-6.7, 0.89, 21.89], [-4.09, 0.9, 21.57], [-6.19, 2.51, 21.14], [-5.07, 2.51, 19.65], [-7.13, 0.88, 19.1], [-4.55, 0.91, 19.02], [-4.04, 4.11, 30.87], [-6.08, -0.72, 30.96], [-3.49, -0.73, 30.37], [-6.96, -2.34, 28.86], [-4.39, 4.11, 28.41], [-6.44, -0.73, 28.13], [-5.33, -0.73, 26.53], [-2.72, -0.73, 26.16], [-4.78, 4.11, 25.78], [-3.68, 4.11, 24.23], [-5.74, -0.73, 23.84], [-3.13, -0.73, 23.47], [-6.7, -2.34, 21.9], [-4.09, 4.11, 21.56], [-6.17, -0.72, 21.13], [-5.04, -0.71, 19.66], [-7.08, -2.33, 19.16], [-4.53, 4.13, 19.03], [-8.69, -0.73, 30.87], [-1.42, 4.12, 30.96], [-8.15, 0.89, 30.37], [-2.3, 2.5, 28.86], [0.26, 2.5, 28.41], [-1.78, 4.12, 28.13], [-0.67, 4.12, 26.53], [-7.38, 0.89, 26.16], [-0.12, 2.5, 25.78], [-8.34, -0.73, 24.23], [-1.08, 4.11, 23.84], [-7.8, 0.89, 23.46], [-2.04, 2.5, 21.92], [0.58, 2.5, 21.54], [-1.52, 4.1, 21.16], [-0.42, 4.09, 19.66], [-2.46, 2.47, 19.16], [0.1, 2.49, 18.99], [-8.69, 2.5, 30.87], [-1.42, 0.89, 30.96], [-8.15, -2.34, 30.37], [-2.3, -0.73, 28.86], [0.26, 5.73, 28.41], [-1.78, 0.89, 28.13], [-0.67, 0.89, 26.53], [-7.38, -2.34, 26.16], [-0.12, 5.73, 25.78], [-8.34, 2.5, 24.23], [-1.08, 0.89, 23.84], [-7.8, -2.34, 23.46], [-2.04, -0.73, 21.93], [0.57, 5.72, 21.55], [-1.51, 0.9, 21.17], [-0.38, 0.88, 19.66], [-2.43, -0.71, 19.29], [0.09, 5.7, 19.05]], "largest_force_eV_per_A": 0.06}, "notes_on_the_results": {"warnings": ["The joined cell has rearranged, moving an atom of Pr in Pr by 1.2 Å, and another search could end elsewhere.", "In the joined cell, through much of the slab of Pr, some distances between neighbours have changed by about 0.3 Å beyond any strain, so it may no longer have the structure that is named."]}, "run_times": ["structure search with the learned potential PET-MAD and D3 (92 atoms): 202 s on 16 vCPUs (AMD EPYC).", "r²SCAN+rVV10 relaxation of a slab in our DFT code, 2 runs (72 to 92 atoms): 74 to 753 s each on 16 vCPUs (AMD EPYC, Intel Xeon).", "r²SCAN+rVV10 single point of a slab in our DFT code, 2 runs (72 to 92 atoms): 56 to 121 s each on 16 vCPUs (AMD EPYC).", "r²SCAN+rVV10 relaxation of a slab in our DFT code (20 atoms): 141 s on 16 vCPUs (AMD EPYC).", "r²SCAN+rVV10 single point of a slab in our DFT code (20 atoms): 60 s on 16 vCPUs (AMD EPYC)."]}